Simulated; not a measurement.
{"formula": "Ni2ZnSi2", "space_group": "P-3m1", "property": "electric field gradients and quadrupole couplings", "method": {"name": "r²SCAN", "program": "our DFT code", "known_error": "In our tests on 74 crystals, 83 quadrupole couplings of various elements lay typically 10% from the measured ones, and within 25% four times in five, though small ones can be far off."}, "notes": ["The gradients are for atoms at rest. Vzz is the tensor's principal value of largest size. A coupling is the size of eQVzz/h, for the isotope's tabulated quadrupole moment Q (Stone, IAEA, INDC(NDS)-0833, 2021).", "The gradient at Ni is less sure than the known error says. In our repeats of gradients over 0.3 × 10²¹ V/m² that passed our other checks, our DFT code's and VASP's sizes differed by over a quarter at 17 of 48 sites of Ni and 12 of 44 of Ir, against 4% of all others."], "caution": "Some of these results are doubtful; see the notes after them.", "values": {"sites": {"Ni": {"Vzz_1e21_V_per_m2": 2.3, "asymmetry": 0.0, "isotope": "61Ni", "quadrupole_coupling_size_MHz": 9.01, "highest_NQR_line_MHz": 4.5}, "Zn": {"Vzz_1e21_V_per_m2": 8.8, "asymmetry": 0.0, "Vzz_axis": "along c", "isotope": "67Zn", "quadrupole_coupling_size_MHz": 26.0, "highest_NQR_line_MHz": 7.79}, "Si": {"Vzz_1e21_V_per_m2": -4.35, "asymmetry": 0.0}}}, "structure": {"cell": {"a": 3.966, "c": 4.574}, "sites": [["Ni", "2d", "1/3", "2/3", 0.1652], ["Zn", "1a", 0, 0, 0], ["Si", "2d", "1/3", "2/3", 0.6542]], "relaxed_in": "r²SCAN", "starting_structure": "a calculated one from the Alexandria database"}, "ground_state": {"method": "r²SCAN", "program": "our DFT code", "energy_above_hull_meV_per_atom": 17, "magnetic_order": "none"}, "notes_on_the_results": {"notes": ["At Ni and Si, a coarser mesh of k-points may change the gradient by up to a quarter, or by 0.04 × 10²¹ V/m² where it is small."]}, "run_times": {"this_property": ["Our DFT code, r²SCAN single point with electric field gradients (5 atoms, 6,174 k-points): 12 s on 16 vCPUs (AMD EPYC).", "Our DFT code, r²SCAN single point with electric field gradients (5 atoms, 3,584 k-points): 22 s on 4 vCPUs (AMD EPYC).", "Together these used 4.7 vCPU-minutes."]}}